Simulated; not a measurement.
{"film": "amorphous SiBCN with 8% H", "guest": "Rh", "charge": "0", "method": "Plane-wave PAW DFT in our DFT code, at Γ, in fixed periodic cells with one added atom of the guest. Many starts were proposed by a learned potential, and r²SCAN found every structure here, with a cutoff of 330 eV, coarse grids and a held total spin. Energies are single points at those structures, with a free spin and the program's search for lower electronic states, in r²SCAN, r²SCAN+rVV10 and PBEsol at 570 eV, and in HSE06 and DD-PBE0 at 510 eV. (The cutoffs are smooth, and the program's warnings quote their upper ends, 10% higher.) Another method may prefer another site, spin or path than r²SCAN's. DD-PBE0 is PBE0 with 1/ε∞ of exact exchange, here 0.27. A full shell with a wide gap was tested for a magnetic state only in r²SCAN. There is no spin–orbit coupling, and no thermal or zero-point term. A cell's highest filled and lowest empty Kohn–Sham levels are given where they lie at the guest, shifted for its images, which can put them outside the gap.", "cells": "The film is modelled by 5 periodic cells, with no surface, which were chosen from 12 for a low energy and a wide gap. Each was built from chosen groups, with no dangling bond, by Wooten, Winer and Weaire's bond switching on our own rough springs, at a chosen 2.3 g/cm³, so its chemistry is assumed, and a deposited film has more defects. The learned potential PET-MAD-S 1.6 then relaxed each, with or without a brief anneal, and kept whichever of 20 or more local disturbances lowered it, and r²SCAN+rVV10 relaxed it to zero stress. This record uses 3 of them. Once relaxed, the first has a threefold Si, a twofold B and two threefold C, and the second a twofold N.", "check_against_measurements": "This film and charge haven't been checked. In the method's main check, which it missed, singly charged ions' barriers in SiO₂ and As₂Se₃ were about a quarter too low. Six looser comparisons were from 56% too low to 31% too high, and four disputed or doubtful measurements were missed by factors of 2 to 9.", "known_errors": "Cells' barriers scatter by a median 21% of their mean. A missed chain leaves a barrier too high, and a missed site too low. Searched twice as hard from another seed, 11 barriers under 2.8 eV moved by a mean of 7% (37% at worst). Higher ones are usually too high: 11 moved by a mean of 12% (39% at worst), mostly downwards. The RPA, at r²SCAN's structures, differed from 113 full shells' barriers by a mean of 4%, and VASP's r²SCAN from 14 barriers by 1%. In cells four times as large, 9 barriers at charge +1 moved by a mean of 1.4%, and 3 other saddles weren't found again. Real films have rarer and deeper traps, and other defects, than a few small cells do.", "film_alone": {"atoms_in_a_cell": {"Si": 28, "B": 24, "N": 54, "C": 8, "H": 10}, "density_g_per_cm3": 2.4, "r²SCAN_permittivity_at_Γ_as_a_median_of_three_cells": {"static": 6.78, "optical": 3.76}, "gap_at_Γ_eV": {"r²SCAN": 2.57, "r²SCAN+rVV10": 2.55, "PBEsol": 2.1, "HSE06": 3.32, "DD-PBE0": 4.23}, "flaws_summed_over_these_cells": {"Si with 3 bonds": 1, "Si with 5 bonds": 1, "B with 2 bonds": 1, "N with 4 bonds": 4, "C with 3 bonds": 2, "N with 2 bonds": 1, "B with 4 bonds": 2}}, "definitions": "A cell's barrier is the highest top on the lowest chain of hops found that takes the guest from its lowest site to a site at least 10 Å away, and counts from the lowest site. The search, in r²SCAN, pulled the guest from the low sites in many directions, ran elastic bands between some of them, converged the saddles that mattered, and relaxed to both sides of each. The other methods were run only at the first site and r²SCAN's one or two highest tops, so they can miss their own highest. It's that atom's own barrier, with no field and no other defect. The charge is the whole cell's, and the barrier has no correction for its images. The film's strain energy is that of its atoms as they stand, with the guest taken away, over the untouched film. Its lasting change compares the last site with the first, each emptied and relaxed. Two of the film's atoms count as bonded up to 0.33 Å over their covalent radii's sum, unless both are Si, Ge, B or P and they share two or more N, O or C neighbours. A bond is listed as broken or made only if their distance also changes by over 0.5 Å, and a metal's contacts with metals, Si or Ge aren't listed.", "this_charge's_mean_energy_over_the_stablest_at_mid-gap_eV": {"r²SCAN": 0.09, "HSE06": 0.02}, "methods_spread_percent_of_r²SCAN's": 25, "methods_agree_on_the_cells'_order": false, "rates": {"about": "log₁₀ of the rate a second of such a move, from each method's mean barrier, with an assumed prefactor of 10¹³ a second, no field, and the film and the charge unchanged. An error of 0.2 eV is 1.5 powers of ten at 400 °C.", "100 °C": {"r²SCAN": -30.4, "r²SCAN+rVV10": -30.6, "PBEsol": -38.5, "HSE06": -27.9, "DD-PBE0": -27.5, "r²SCAN's_slowest_and_fastest_cells": [-37.6, -24.6]}, "400 °C": {"r²SCAN": -11.0, "r²SCAN+rVV10": -11.2, "PBEsol": -15.5, "HSE06": -9.7, "DD-PBE0": -9.5, "r²SCAN's_slowest_and_fastest_cells": [-15.0, -7.8]}}, "by_cell": {"cell 1": {"search": "6 paths that a learned potential proposed, 988 pulls (313 of them drawing together atoms of the film that had lost a bond) and 16 bands met 257 sites and 60 converged saddles, in 38,278 force calls, of which the last 14,558 gained little or nothing.", "r²SCAN": {"lowest_site": {"film's_bonds_changed": {"broken": {"Si–N": 5, "Si–C": 2}, "made": {"Si–N": 3, "Si–C": 2, "Si–Si": 1, "B–N": 1, "C–N": 1}}, "neighbours_Å": "N 2.04, N 2.16, N 2.24, Si 2.30, B 2.35", "guest's_Bader_charge_e": -0.11, "cell's_moment_μB": 1.0, "guest's_Hirshfeld_moment_μB": 0.7, "highest_filled_level": {"over_the_film's_valence_edge_eV": 0.03, "share_on_the_guest": 0.44}, "lowest_empty_level": {"over_the_film's_valence_edge_eV": 1.6, "share_on_the_guest": 0.52}, "film's_strain_energy_eV": 0.19}, "highest_top": {"distance_from_the_lowest_site_Å": 4.8, "film's_bonds_changed_since_then": {"made": {"Si–N": 1}}, "neighbours_Å": "N 2.07, B 2.25", "guest's_Bader_charge_e": 0.11, "cell's_moment_μB": 1.0, "guest's_Hirshfeld_moment_μB": 0.95, "highest_filled_level": {"over_the_film's_valence_edge_eV": 1.78, "share_on_the_guest": 0.82}, "film's_strain_energy_eV": -0.87}, "hops": [{"top_eV": 2.41, "neighbours_at_the_top_Å": "N 2.14, B 2.16, B 2.18, N 2.62", "next_site_eV": 2.11, "neighbours_there_Å": "B 2.11, N 2.13, N 2.22, B 2.23, N 2.40", "guest_moves_Å": 3.2, "film's_largest_move_Å": 0.5, "lesser_sites_passed": 3}, {"neighbours_at_the_top_Å": "N 2.07, B 2.25", "next_site_eV": 1.09, "neighbours_there_Å": "Si 2.21, N 2.29, N 2.33", "guest_moves_Å": 3.4, "film's_largest_move_Å": 0.9}, {"top_eV": 2.31, "neighbours_at_the_top_Å": "B 2.03, N 2.33", "next_site_eV": 1.95, "neighbours_there_Å": "B 2.02, C 2.04, H 2.08", "guest_moves_Å": 2.3, "film's_largest_move_Å": 1.0, "lesser_sites_passed": 2}, {"top_eV": 2.2, "neighbours_at_the_top_Å": "H 2.01, B 2.01, C 2.04", "next_site_eV": 1.21, "neighbours_there_Å": "B 2.01, C 2.12, N 2.25", "guest_moves_Å": 1.4, "film's_largest_move_Å": 2.0, "lesser_sites_passed": 1}, {"top_eV": 2.98, "neighbours_at_the_top_Å": "B 2.03, N 2.22, N 2.63", "next_site_eV": 2.16, "neighbours_there_Å": "B 2.08, C 2.23, C 2.34, Si 2.37, Si 2.41", "guest_moves_Å": 4.4, "film's_largest_move_Å": 1.4, "lesser_sites_passed": 3}], "film's_bonds_changed_at_the_end": {"made": {"Si–N": 1}}, "lasting_change_in_the_film_eV": 0.0}}, "cell 2": {"search": "8 paths that a learned potential proposed, 434 pulls (80 of them drawing together atoms of the film that had lost a bond) and 13 bands met 207 sites and 55 converged saddles, in 17,850 force calls, of which the last 4,603 gained little or nothing.", "r²SCAN": {"lowest_site": {"film's_bonds_changed": {"broken": {"Si–N": 2, "B–C": 1, "B–N": 2}, "made": {"Si–N": 2, "B–N": 3}}, "neighbours_Å": "B 1.92, N 2.09, Si 2.30, N 2.54", "guest's_Bader_charge_e": -0.33, "cell's_moment_μB": 1.0, "highest_filled_level": {"over_the_film's_valence_edge_eV": 0.37, "share_on_the_guest": 0.65}, "film's_strain_energy_eV": -0.27, "atoms_within_3.6_Å_of_the_guest_xyz": "B -0.07 1.86 -0.43; N -0.14 -0.37 2.05; N -0.13 1.34 -1.74; Si 2.17 0.78 0.05; B 1.29 -0.36 2.02; N -1.06 -2.28 0.33; H -1.83 1.20 -1.87; Si 0.84 0.41 -2.76; Si 0.06 -2.24 1.98; N -0.05 3.02 0.39; N 2.18 0.84 1.99; N 2.38 0.28 -1.94; N 1.75 -1.69 2.17; N 1.04 -3.00 -0.75; N 0.41 -1.27 -3.02; Si -1.00 0.66 3.08; C 3.23 -0.77 0.03; B -0.41 -3.26 -0.55; B 2.90 -1.00 -1.45; N -2.36 1.23 2.13; B -3.13 0.16 1.51"}, "highest_top": {"distance_from_the_lowest_site_Å": 5.5, "film's_bonds_changed_since_then": {"broken": {"N–H": 1}, "made": {"Si–B": 1, "N–H": 1}}, "neighbours_Å": "N 2.26, N 2.27, B 2.34", "guest's_Bader_charge_e": 0.51, "cell's_moment_μB": 1.0, "guest's_Hirshfeld_moment_μB": 1.66, "lowest_empty_level": {"over_the_film's_valence_edge_eV": 0.93, "share_on_the_guest": 0.76}, "film's_strain_energy_eV": -0.44}, "hops": [{"top_eV": 1.69, "top_is": "the highest point of a pull or a band, as no saddle converged", "neighbours_at_the_top_Å": "B 2.10, N 2.15, N 2.29, N 2.30, Si 2.48", "next_site_eV": 0.96, "neighbours_there_Å": "N 2.25, N 2.26, N 2.46, N 2.64", "guest_moves_Å": 2.0, "film's_largest_move_Å": 1.1}, {"neighbours_at_the_top_Å": "N 2.26, N 2.27, B 2.34", "next_site_eV": 2.6, "neighbours_there_Å": "N 2.29, B 2.29, N 2.30, N 2.30", "guest_moves_Å": 4.4, "film's_largest_move_Å": 0.7, "lesser_sites_passed": 1}, {"neighbours_at_the_top_Å": "N 2.21, N 2.32", "next_site_eV": 2.2, "neighbours_there_Å": "N 2.19, B 2.23, N 2.39, N 2.57", "guest_moves_Å": 2.4, "film's_largest_move_Å": 1.0}, {"top_eV": 2.75, "neighbours_at_the_top_Å": "H 2.30, N 2.32, N 2.49, N 2.55", "next_site_eV": 1.93, "neighbours_there_Å": "N 2.20, N 2.21, N 2.44, N 2.71", "guest_moves_Å": 3.7, "film's_largest_move_Å": 1.5, "lesser_sites_passed": 1}, {"top_eV": 2.54, "neighbours_at_the_top_Å": "B 2.22, N 2.25, N 2.29", "next_site_eV": 1.66, "neighbours_there_Å": "C 2.11, N 2.15, N 2.16", "guest_moves_Å": 3.4, "film's_largest_move_Å": 1.3, "lesser_sites_passed": 2}, {"top_eV": 2.34, "neighbours_at_the_top_Å": "H 1.88, C 2.15, N 2.26, N 2.29, N 2.67", "next_site_eV": 1.02, "neighbours_there_Å": "C 2.09, N 2.21, N 2.36, N 2.40", "guest_moves_Å": 1.2, "film's_largest_move_Å": 2.2}], "film's_bonds_changed_at_the_end": {"broken": {"Si–C": 1, "N–H": 1}, "made": {"Si–B": 1, "N–H": 1}}, "lasting_change_in_the_film_eV": -0.78}}, "cell 3": {"search": "11 paths that a learned potential proposed, 911 pulls (218 of them drawing together atoms of the film that had lost a bond) and 32 bands met 351 sites and 50 converged saddles, in 38,815 force calls, of which the last 7,732 gained little or nothing. It had gone on from a lower site that was found after it first ended.", "r²SCAN": {"lowest_site": {"film's_bonds_changed": {"broken": {"Si–N": 6, "Si–C": 1, "B–C": 2, "B–N": 4, "N–H": 1}, "made": {"Si–N": 7, "B–N": 7, "B–C": 1, "N–H": 1}}, "neighbours_Å": "N 2.19, C 2.23, N 2.35, B 2.37, Si 2.44", "guest's_Bader_charge_e": 0.09, "cell's_moment_μB": 1.0, "guest's_Hirshfeld_moment_μB": 0.12, "highest_filled_level": {"over_the_film's_valence_edge_eV": 0.23, "share_on_the_guest": 0.29}, "lowest_empty_level": {"over_the_film's_valence_edge_eV": 1.36, "share_on_the_guest": 0.41}, "film's_strain_energy_eV": 1.37, "atoms_within_3.6_Å_of_the_guest_xyz": "N 0.52 -0.74 -2.00; C 0.85 2.01 -0.42; N -1.56 -1.29 -1.21; B 1.90 -0.23 1.39; Si -1.62 -0.05 1.82; B -0.87 -0.46 -2.29; Si 0.78 2.19 1.35; Si -0.07 -2.50 -1.22; N 1.65 0.91 2.26; H -0.04 0.92 3.16; B -2.86 -1.77 -0.68; N -0.47 -3.39 0.26; N 1.65 -2.85 -0.99; N -0.78 2.96 1.65; N 3.04 -1.15 1.24; Si 2.07 -0.46 -2.77; N -2.82 1.35 1.64; N 3.19 -0.55 -1.42; Si 2.98 -1.95 -0.38; N -1.05 0.91 3.30"}, "highest_top": {"distance_from_the_lowest_site_Å": 6.7, "film's_bonds_changed_since_then": {"broken": {"Si–N": 3, "B–N": 3}, "made": {"Si–N": 1, "Si–C": 1, "B–N": 1}}, "neighbours_Å": "N 2.16, N 2.39", "guest's_Bader_charge_e": 0.25, "cell's_moment_μB": 1.0, "guest's_Hirshfeld_moment_μB": 1.24, "highest_filled_level": {"over_the_film's_valence_edge_eV": 0.22, "share_on_the_guest": 0.42}, "lowest_empty_level": {"over_the_film's_valence_edge_eV": 1.07, "share_on_the_guest": 0.78}, "film's_strain_energy_eV": -1.16, "atoms_within_3.6_Å_of_the_guest_xyz": "N -2.00 -0.76 0.29; N 2.35 -0.38 -0.08; H 0.78 -1.62 -1.63; H 2.06 -1.36 0.00; B -1.91 -0.16 1.63; H -2.53 -0.19 -0.36; H -0.81 0.55 -2.60; N -1.19 -0.82 2.67; B 2.98 0.16 -1.32; B -0.19 -1.91 2.69; Si -1.69 2.40 -1.54; N 1.39 -2.19 -2.24; N -1.43 1.32 -2.85; N -2.69 1.01 1.93; Si 3.29 0.32 1.33; Si -2.74 -2.32 0.20"}, "hops": [{"top_eV": 1.45, "neighbours_at_the_top_Å": "N 2.16, N 2.16, C 2.23, B 2.25, Si 2.37, Si 2.45", "next_site_eV": 0.11, "neighbours_there_Å": "N 2.15, N 2.16, B 2.25, Si 2.34, Si 2.39, C 2.47", "guest_moves_Å": 0.4, "film's_largest_move_Å": 1.5, "lesser_sites_passed": 2}, {"top_eV": 2.33, "neighbours_at_the_top_Å": "N 2.04, N 2.07, Si 2.12, B 2.16", "next_site_eV": 0.66, "neighbours_there_Å": "N 2.08, N 2.11, Si 2.29, B 2.38", "guest_moves_Å": 1.6, "film's_largest_move_Å": 1.7, "lesser_sites_passed": 3}, {"top_eV": 3.0, "top_is": "the highest point of a pull or a band, as no saddle converged", "neighbours_at_the_top_Å": "B 2.22, C 2.33, B 2.33, N 2.40, N 2.69", "next_site_eV": 0.54, "neighbours_there_Å": "N 2.13, N 2.13, Si 2.31", "guest_moves_Å": 0.4, "film's_largest_move_Å": 0.5, "lesser_sites_passed": 1}, {"top_eV": 3.48, "neighbours_at_the_top_Å": "Si 2.17, N 2.17, H 2.22, N 2.26, N 2.42", "next_site_eV": 1.56, "neighbours_there_Å": "N 2.13, N 2.18, Si 2.24, B 2.27, N 2.28", "guest_moves_Å": 5.6, "film's_largest_move_Å": 1.5, "lesser_sites_passed": 5}, {"neighbours_at_the_top_Å": "N 2.16, N 2.39", "next_site_eV": 2.25, "neighbours_there_Å": "N 2.16, N 2.21, H 2.21, B 2.26, N 2.28, Si 2.55", "guest_moves_Å": 4.6, "film's_largest_move_Å": 0.5, "lesser_sites_passed": 2}, {"top_eV": 3.7, "neighbours_at_the_top_Å": "H 2.23, Si 2.43, B 2.48, N 2.50, N 2.50, N 2.58, N 2.67", "next_site_eV": 1.14, "neighbours_there_Å": "N 2.12, B 2.25, Si 2.31, Si 2.41, N 2.44, N 2.55", "guest_moves_Å": 4.6, "film's_largest_move_Å": 0.6, "lesser_sites_passed": 1}], "film's_bonds_changed_at_the_end": {"broken": {"Si–N": 3, "B–N": 3}, "made": {"Si–N": 1, "Si–C": 1, "B–N": 1}}, "lasting_change_in_the_film_eV": -1.43}}}, "doubts": ["Some of these results are doubtful; see the notes after them."], "notes_on_the_results": {"doubts": ["At the lowest site in cell 1, the guest binds to or undoes a flaw of the cell's own (C with 3 bonds, N with 4 bonds, Si with 3 bonds, Si with 5 bonds), which may hold some of the charge, and may be rarer in a real film.", "At the lowest site in cell 2, in PBEsol, a hole lies in the film, or in a new bond between its anions.", "At the lowest site in cell 2, in r²SCAN, r²SCAN+rVV10, HSE06 and DD-PBE0, much of the spin lies in the film, away from the guest.", "At the highest top in cell 2, in PBEsol, a hole lies in the film, or in a new bond between its anions.", "At the highest top in cell 2, in r²SCAN, r²SCAN+rVV10, HSE06 and DD-PBE0, much of the spin lies in the film, away from the guest.", "At the lowest site in cell 2, the guest binds to or undoes a flaw of the cell's own (N with 2 bonds), which may hold some of the charge, and may be rarer in a real film.", "At the highest top in cell 3, the program questions the state or energy in PBEsol (changed_orbitals).", "At the lowest site in cell 3, the guest binds to or undoes a flaw of the cell's own (B with 4 bonds, N with 4 bonds), which may hold some of the charge, and may be rarer in a real film."]}, "run_times": ["further relaxations at one charge, in r²SCAN at the searches' cutoff, in our DFT code, 3 runs (125 atoms): 1,797 to 3,900 s each on 16 vCPUs (AMD EPYC 9755, Intel Xeon).", "a stretch of the search for hops, in r²SCAN at the searches' cutoff, in our DFT code, 12 runs (125 atoms): 627 to 4,250 s each on one H100.", "searches for saddles and their ends with a learned potential, and not DFT, 8 runs (125 atoms): 287 to 536 s each on one shared H100.", "saddles from proposed paths, in r²SCAN at the searches' cutoff, in our DFT code, 4 runs (125 atoms): 102 to 330 s each on one H100.", "single points in r²SCAN, with the search for lower states, in our DFT code, 13 runs (124 to 125 atoms): 101 to 1,277 s each on 8 vCPUs (AMD EPYC, AMD EPYC 9755, Intel Xeon).", "single points in r²SCAN, then r²SCAN+rVV10, then PBEsol, with the search for lower states, in our DFT code, 9 runs (125 atoms): 151 to 694 s each on 8 vCPUs (AMD EPYC 9755, Intel Xeon).", "single points in HSE06, then DD-PBE0, with the search for lower states, in our DFT code, 9 runs (125 atoms): 25 to 41 s each on one H100.", "relaxations of the film with the guest taken out, in r²SCAN at the searches' cutoff, in our DFT code, 4 runs (124 atoms): 209 to 474 s each on 4 vCPUs (AMD EPYC 9755).", "bands that could complete a lower chain, in r²SCAN at the searches' cutoff, in our DFT code, 4 runs (125 atoms): 72 to 133 s each on one H100."]}